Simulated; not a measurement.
{"formula": "Sc4BiP2", "space_group": "Cmcm", "property": "relaxed structure and formation energy", "method": {"name": "r²SCAN", "program": "dft", "known_error": "On compounds other than oxides and halides in our tests, it missed measured formation enthalpies by 0.06 eV per atom and volumes by 1.6% on average. Its competing phases and elements may have used any of our builds. Put on one zero, their energies agreed within 0.13 meV per atom in nine of ten, but about one magnetic run in fifty ended in another state."}, "notes": ["A learned potential took the relaxation's first steps, and DFT finished it. No distortion of lower symmetry was looked for, except any that an order of spins or orbitals brings, so the crystal may be unstable against one.", "The values with spin–orbit coupling rest on a further run, with no atom moved. All the others leave it out.", "The hull is built from a list of measured and predicted phases of these elements, in the same method. Most of those were relaxed by a learned potential and then loosely by DFT, which in a few left the potential's cell as it was.", "In our tests the cohesive energies of 22 transition metals missed by 0.4 eV per atom on average, and a compound carries its elements' errors in proportion.", "Without spin–orbit coupling, which lowers free atoms of Tl, Pb, Bi and Po, the cohesive energy is too high.", "The states at the Fermi level are averaged over about 0.1 eV.", "A label such as Sc1 counts that element's sites, in the structure's order.", "The formation energy is relative to hcp Sc (ferromagnetic in r²SCAN, unlike the real metal; the moments lower that metal by about 40 meV per Sc atom), rhombohedral Bi and black P (measured enthalpies usually start from red P or else from white P, which lies higher).", "Our list of phases has no other structure of this formula, so none was compared."], "values": {"formation_energy_eV_per_atom": -1.263, "energy_above_hull_meV_per_atom": 9, "cohesive_energy_eV_per_atom": 4.86, "band_gap_eV": 0.0, "states_at_fermi_level_per_eV_per_atom": 0.6, "unenhanced_sommerfeld_coefficient_mJ_per_K2_per_mol_of_atoms": 1.4, "density_g_per_cm3": 4.9, "volume_Å3_per_atom": 21.84, "magnetic_order": "none", "formation_energy_with_spin_orbit_eV_per_atom": -1.255, "band_gap_with_spin_orbit_eV": 0.0, "states_at_fermi_level_with_spin_orbit_per_eV_per_atom": 0.59, "dimensions_of_bonding": 3, "is_polar": false, "nearest_neighbours_Å": {"Sc–P": 2.56, "Sc–Bi": 2.97}, "neighbours": {"Sc1": "4 P at 2.64 Å, 2 Bi at 3.45 Å and 2 Sc at 3.54 Å [ScP₄ square, angles 85 to 95°]", "Sc2": "2 P at 2.56 Å (146° apart), 2 Bi at 2.97 Å and 4 Sc at 3.48 Å", "Sc3": "3 P (1 at 2.56 and 2 at 2.61 Å), 2 Bi at 3.06 Å and 6 Sc at 3.42 to 3.54 Å", "Bi": "8 Sc (2 at 2.97, 4 at 3.06 and 2 at 3.45 Å)", "P": "6 Sc (2 at 2.56, 2 at 2.61 and 2 at 2.64 Å) [PSc₆ octahedron, angles 84 to 96°]"}, "shortest_distances_of_other_pairs_Å": {"Bi–Bi": 3.89}, "lowest_mixture_of_other_formulas": [{"formula": "Sc6BiP4", "space_group": "Cmcm", "share_of_atoms": 0.786, "formation_energy_eV_per_atom": -1.44, "structure_is_by_analogy": true}, {"formula": "Sc2Bi", "space_group": "P4/nmm", "share_of_atoms": 0.214, "formation_energy_eV_per_atom": -0.66, "structure_is_by_analogy": true}], "energy_above_that_mixture_meV_per_atom": 9}, "structure": {"cell": {"a": 3.89, "b": 12.374, "c": 12.704}, "sites": [["Sc", "4a", 0, 0, 0], ["Sc", "4c", 0, 0.4275, 0.25], ["Sc", "8f", 0, 0.2601, 0.6153], ["Bi", "4c", 0, 0.1085, 0.25], ["P", "8f", 0, 0.3675, 0.0568]], "relaxed_in": "r²SCAN", "before_relaxation": {"source": "a guess, made by putting other elements into another crystal's structure, and relaxing or resizing it with learned potentials", "space_group": "Cmcm", "cell": {"a": 3.885, "b": 12.451, "c": 12.681}, "sites": [["Sc", "4a", 0, 0, 0], ["Sc", "4c", 0, 0.4279, 0.25], ["Sc", "8f", 0, 0.2585, 0.6146], ["Bi", "4c", 0, 0.1098, 0.25], ["P", "8f", 0, 0.3685, 0.0563]]}}, "notes_on_the_results": {"notes": ["Through its 4 P, Sc1 shares edges with 4 Sc, and corners with 12 Sc (Sc–P–Sc 95 to 179°). Through its 2 P, Sc2 shares corners with 10 Sc (Sc–P–Sc 84 to 166°). Through its 3 P, Sc3 shares edges with 3 Sc, and corners with 9 Sc (Sc–P–Sc 84 to 179°). That count leaves out Bi.", "The relaxed crystal is itself among the listed phases, one built by analogy with a form of Y₄BiP₂.", "No lower state came from starting with parallel or opposed spins."]}, "run_times": {"relaxation_and_ground_state": ["The learned potential PET-MAD, first guess at the structure, which DFT may not use (14 atoms): 13 s on 4 vCPUs (AMD EPYC).", "r²SCAN single point, 8 runs (14 atoms): from 13 s (96 k-points, light settings) to 42 s (96 k-points, spin-polarised, light settings) on 4 vCPUs (AMD EPYC), summing to 4.0 min.", "r²SCAN single point, 4 runs: from 14 s (14 atoms, 324 k-points) to 40 s (28 atoms, 48 k-points, spin-polarised, light settings) on 16 vCPUs (AMD EPYC), summing to 98 s.", "r²SCAN relaxation (14 atoms, 180 k-points, 5 steps): 17 s on 16 vCPUs (AMD EPYC).", "r²SCAN single point with band energies (14 atoms, 180 k-points, bands at 147 k-points): 22 s on 16 vCPUs (AMD EPYC).", "r²SCAN single point with density of states (14 atoms, 96 k-points, 768-point k-mesh for the density of states): 11 s on 16 vCPUs (AMD EPYC).", "r²SCAN+SOC single point with density of states (14 atoms, 96 k-points, 768-point k-mesh for the density of states): 37 s on 16 vCPUs (AMD EPYC).", "Together these used 66 vCPU-minutes."]}}